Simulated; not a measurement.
{"formula": "Rb3Mn2Br8", "space_group": "R-3m", "property": "Bader charges", "method": {"name": "r²SCAN+U+rVV10 (U = 1.7 eV on Mn), with Bader's analysis of the density", "program": "our DFT code", "known_error": "In our tests on over 100 crystals, our DFT code's and VASP's mean charges of an element differed by 0.01 e in the median, and by about 0.3 e at most, in perchlorates, where our DFT code's match a calculation with all the electrons."}, "notes": ["Sites are numbered by element in the order of the structure's list, and are given only where an element's atoms differ by 0.05 e or more.", "A Bader charge is not an oxidation state: in a salt it's usually smaller, and in an alloy it also counts how the atoms share the space.", "Our own script averages the atoms' charges, and gives any maximum of the density on a bond between two like atoms of a non-metal or metalloid to those atoms.", "Electrons between the atoms, as in an electride, count as an atom's unless the density has a maximum there.", "The remaining notes are on the crystal's structure and ground state.", "r²SCAN+U+rVV10 can choose the wrong magnetic order, or give one to a crystal that really has none."], "caution": "The crystal's structure or ground state is in some doubt; see the notes after the results.", "values": {"mean_charges_e": {"Rb": 0.87, "Mn": 1.33, "Br": -0.66}, "charges_of_unlike_sites_e": {"Br1": -0.71, "Br2": -0.64}, "mean_basin_volumes_Å3": {"Rb": 29.9, "Mn": 14.0, "Br": 41.9}}, "structure": {"cell": {"a": 7.372, "c": 28.85}, "sites": [["Rb", "3a", 0, 0, 0], ["Rb", "6c", 0, 0, 0.2047], ["Mn", "6c", 0, 0, 0.4033], ["Br", "6c", 0, 0, 0.3186], ["Br", "18h", 0.1579, 0.8421, 0.1041]], "relaxed_in": "r²SCAN+U+rVV10 (U = 1.7 eV on Mn)", "starting_structure": "a calculated one from the Alexandria database"}, "ground_state": {"method": "r²SCAN+U+rVV10", "program": "our DFT code", "energy_above_hull_meV_per_atom": 82, "magnetic_order": "ferromagnetic", "kind_of_order_is_decided_in_this_method": false}, "notes_on_the_results": {"notes": ["The remaining notes are on the crystal's structure and ground state.", "The magnetic order is undecided, since the lowest states are too close to rank with confidence.", "The crystal comes out as a metal with its U, which suits insulators: a U favours moments, and an order of charges or orbitals that would open a gap can be missed."]}, "run_times": {"this_property": ["Our DFT code, r²SCAN+U+rVV10 single point with Bader charges (13 atoms, 196 k-points, spin-polarised): 52 s on 16 vCPUs (Intel Xeon)."]}}